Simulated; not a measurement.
{"formula": "Sr2CaPbBr8", "space_group": "P2/m", "property": "effective masses", "method": {"name": "r²SCAN+rVV10 without spin–orbit coupling or phonons, as the bare bands' conductivity masses, averaged over each edge's carriers at 300 K", "program": "The DFT code and BoltzTraP2 26.3.1", "known_error": "Without spin–orbit coupling, masses in compounds of Tl, Pb, Bi, Po or At can be far off, and in our tests on two lead chalcogenides were about four times the measured ones or more."}, "notes": ["A carrier's mass is the harmonic mean over directions.", "The distance to the next band is the least at one k-point, among the states within 0.1 eV of the edge.", "Spin–orbit coupling on its heavy atoms can change the masses markedly.", "Coordinates of k are in the reciprocal axes of the conventional cell.", "The remaining notes are on the crystal's structure and ground state.", "Without spin–orbit coupling, the gap in r²SCAN+rVV10 of a halide of Tl or Pb is typically about 10% too narrow.", "With spin–orbit coupling a gap in r²SCAN+rVV10 is usually too narrow, so it needn't be nearer the real one than the gap without."], "structure": {"cell": {"a": 6.725, "b": 9.02, "c": 7.035, "beta": 90.22}, "sites": [["Sr", "2i", 0, 0.2464, 0], ["Ca", "1g", 0.5, 0, 0.5], ["Pb", "1h", 0.5, 0.5, 0.5], ["Br", "2m", 0.2568, 0, 0.159], ["Br", "2n", 0.2522, 0.5, 0.1441], ["Br", "4o", 0.257, 0.2401, 0.6447]], "relaxed_in": "r²SCAN+rVV10", "starting_structure": "a calculated one from the Alexandria database"}, "values": {"electron_mass_mₑ": 1.4, "electron_masses_by_direction_mₑ": {"along b": 0.65, "at 21° from the normal to the ab plane": 2.1, "at 21° from a": 6.7}, "electron_density_of_states_mass_mₑ": 2.5, "effective_density_of_conduction_states_at_300_K_per_cm3": 9.9e+19, "conduction_bottom_at": "zone-boundary point k = (0.5, 0, 0)", "distance_to_the_next_conduction_band_eV": 0.24, "hole_mass_mₑ": 1.1, "hole_masses_by_direction_mₑ": {"at 15° from [101]": 0.84, "along b": 0.9, "at 18° from [10−1]": 2.7}, "hole_density_of_states_mass_mₑ": 1.2, "effective_density_of_valence_states_at_300_K_per_cm3": 3.2e+19, "valence_top_at": "zone-boundary point k = (0.5, 0.5, 0)", "distance_to_the_next_valence_band_eV": 0.46}, "ground_state": {"method": "r²SCAN+rVV10", "program": "dft", "energy_above_hull_meV_per_atom": 42, "magnetic_order": "none"}, "run_times": {"this_property": ["r²SCAN+rVV10 single point with band energies, 5 runs (12 atoms, 24 k-points): from 14 s (bands at 40 k-points) to 39 s (bands at 320 k-points) on 16 vCPUs (Intel Xeon), summing to 2.5 min.", "BoltzTraP2, band interpolation and Boltzmann transport (12 atoms, 3 bands, 533 irreducible k-points): 4 s on 4 vCPUs (AMD EPYC).", "Together these used 40 vCPU-minutes."]}}